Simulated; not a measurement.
{"formula": "K2La2PaS6", "space_group": "C2/m", "property": "electric field gradients and quadrupole couplings", "method": {"name": "r²SCAN+rVV10", "program": "dft", "known_error": "In our tests on 74 crystals, none a known magnet or with a U, 83 quadrupole couplings lay typically 10% from the measured ones, but small ones can be far off, and in four salts with nearly degenerate d orbitals Fe's Mössbauer splittings were mostly 1.6 to 3 times too large."}, "notes": ["The gradients are for atoms at rest. Vzz is the tensor's principal value of largest size. A coupling is the size of eQVzz/h, for the isotope's tabulated quadrupole moment Q (Stone, IAEA, INDC(NDS)-0833, 2021). A site's number counts its element's sites in the structure's order.", "Spin–orbit coupling is left out, which can move the gradients at and beside Pa. In our tests it moved some heavy elements' by next to nothing, and Bi's in Bi₂Se₃ by over half.", "The gradients are those of the magnetic state, whose order, uneven filling of the orbitals or slight distortion can give a site a gradient or an asymmetry that the structure's symmetry forbids. Where it makes a site's atoms differ, the largest is given. An NQR line leaves out the hyperfine field of that order, which would split it.", "The remaining notes are on the crystal's structure and ground state.", "Few compounds of Pa have been made, so a missing competing phase is likelier than usual.", "A partly filled 5f shell has several states in r²SCAN, and a calculation can end in one that is up to 0.1 eV per atom above the lowest, with another gap and another ranking of the magnetic orders.", "r²SCAN puts the filled 5f levels of protactinium too high and the empty ones too low, so the real gap may be much wider than r²SCAN's.", "With spin–orbit coupling a gap in r²SCAN+rVV10 is usually too narrow, so it needn't be nearer the real one than the gap without.", "r²SCAN+rVV10 can choose the wrong magnetic order, or give one to a crystal that really has none."], "caution": "Some of these results are doubtful; see the notes after them.", "structure": {"cell": {"a": 7.325, "b": 12.548, "c": 7.701, "beta": 108.51}, "sites": [["K", "4g", 0, 0.1698, 0], ["La", "4h", 0, 0.3349, 0.5], ["Pa", "2c", 0, 0, 0.5], ["S", "4i", 0.2446, 0, 0.2961], ["S", "8j", 0.2257, 0.1611, 0.7029]], "relaxed_in": "r²SCAN+rVV10", "starting_structure": "a calculated one from the Alexandria database"}, "values": {"sites": {"K": {"Vzz_1e21_V_per_m2": -1.16, "asymmetry": 0.12, "isotope": "39K", "quadrupole_coupling_size_MHz": 1.68, "highest_NQR_line_MHz": 0.844}, "La": {"Vzz_1e21_V_per_m2": 8.0, "asymmetry": 0.04, "Vzz_axis": "at 62° to its shortest bond (to S)", "isotope": "139La", "quadrupole_coupling_size_MHz": 39.8, "highest_NQR_line_MHz": 8.53}, "Pa": {"Vzz_1e21_V_per_m2": null}, "S1": {"Vzz_1e21_V_per_m2": -1.02, "asymmetry": 0.46, "isotope": "33S", "quadrupole_coupling_size_MHz": 1.7, "highest_NQR_line_MHz": 0.881}, "S2": {"Vzz_1e21_V_per_m2": 0.56, "asymmetry": 0.96, "isotope": "33S", "quadrupole_coupling_size_MHz": 0.946, "highest_NQR_line_MHz": 0.541}}}, "ground_state": {"method": "r²SCAN+rVV10", "program": "dft", "energy_above_hull_meV_per_atom": 57, "magnetic_order": "ferromagnetic", "kind_of_order_is_decided_in_this_method": false}, "notes_on_the_results": {"notes": ["In 10²¹ V/m², Vzz comes out as +14.0 (asymmetry 0.38) at Pa. That isn't given as a value, since the f shell may be partly filled, and this calculation can't be relied on for which of its orbitals are filled.", "Where the asymmetry is near 1, Vzz's sign and axis say little.", "The remaining notes are on the crystal's structure and ground state.", "The ground state's moments on protactinium are the spins alone, without the orbital moments that spin–orbit coupling brings. The real moments on protactinium, and their order, may be quite different, or they may vanish.", "The magnetic order is undecided, since the lowest states are too close to rank with confidence."]}, "run_times": {"this_property": ["r²SCAN+rVV10 single point with electric field gradients (11 atoms, 120 k-points, spin-polarised): 44 s on 16 vCPUs (Intel Xeon)."]}}